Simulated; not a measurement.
{"formula": "YVO2(SeO3)2", "space_group": "Aem2", "property": "refractive index and optical absorption", "method": {"name": "r²SCAN by independent particles, moved to HSE06's gap, without excitons, local fields, phonons or spin–orbit coupling", "program": "dft", "known_error": "In our tests on 54 crystals with direct gaps over 1.2 eV, it missed the refractive index measured below the gap by 3% on average, while Abbe numbers were about a quarter too high, and absorption near the edge was often only half the measured."}, "notes": ["The onsets share the error of HSE06's gap. In our tests on 25 oxides of early transition metals to which it gave 2 to 4 eV, HSE06 missed the measured gap, mostly an edge of absorption, by 0.4 eV on average, and was usually too wide.", "The remaining notes are on the crystal's structure and ground state.", "The gap in r²SCAN is typically 20 to 30% too narrow, by our tests."], "structure": {"cell": {"a": 10.58, "b": 7.255, "c": 8.055}, "sites": [["Y", "4a", 0, 0, 0], ["V", "4b", 0.5, 0, 0.0095], ["Se", "4c", 0.2021, 0.25, 0.311], ["Se", "4c", 0.2738, 0.25, 0.8523], ["O", "4b", 0.5, 0, 0.2079], ["O", "4c", 0.1229, 0.25, 0.9269], ["O", "4c", 0.1375, 0.25, 0.5093], ["O", "4c", 0.4664, 0.25, 0.4711], ["O", "8d", 0.1122, 0.0697, 0.2433], ["O", "8d", 0.3242, 0.0626, 0.9665]], "relaxed_in": "r²SCAN", "starting_structure": "a measured one from the Crystallography Open Database"}, "values": {"refractive_index_at_long_wavelengths": 2.12, "electronic_permittivity": 4.51, "refractive_index_at_589_nm": 2.23, "refractive_index_at_589_nm_by_polarisation": {"along a": 2.06, "along b": 2.51, "along c": 2.09}, "birefringence_at_long_wavelengths": 0.329, "birefringence_at_589_nm": 0.452, "abbe_number": null, "onset_of_direct_absorption_at_1_per_μm_eV": 3.06, "onset_above_band_gap_eV": 0.49, "onset_of_direct_absorption_at_10_per_μm_eV": 3.18, "direct_absorption_at_589_nm_per_μm": 0, "efficiency_of_an_ideal_solar_cell_0.5_μm_thick_by_direct_absorption_percent": 4.2}, "ground_state": {"method": "r²SCAN", "program": "dft", "energy_above_hull_meV_per_atom": 14, "magnetic_order": "none"}, "notes_on_the_results": {"notes": ["Every transition is moved up by 1.10 eV, which makes the least direct gap 2.59 eV, as in HSE06. The band gap in HSE06 is 2.57 eV, and without phonons nothing is absorbed between the two.", "The transition across r²SCAN's least direct gap, at Γ, is forbidden or nearly so: its Kane energy 2|p|²/m is under 0.01 eV. No transition at that point up to 3.0 eV higher has a mean Kane energy of 1 eV.", "Direct absorption that is under 1 per μm, but can still matter in a thick piece, begins at the least direct gap of 2.59 eV.", "Some polarisation reaches 1 per μm at 2.99 eV, and at 3.85 eV all of them do, a spread of 0.85 eV. By axis, it is first reached at 3.48 eV along a, 2.99 eV along b and 3.85 eV along c.", "Up to 10 eV, the mean ε₂, smoothed, has peaks of 2.6 at 3.4 eV, 3.2 at 4.7 eV and 4.9 at 7.4 eV.", "The mean index rises by 0.1066 from 656 to 486 nm, for an Abbe number of 11.5, which doesn't count, since the crystal absorbs at or near those wavelengths.", "Sunlight (AM1.5G) offers 5.3 mA/cm² above the band gap of 2.57 eV, of which a film 500 nm thick on a mirror, with no reflection at its front, absorbs 2.0. With only the radiative loss of a perfect absorber with that gap, a film's efficiency would be 4.2%."]}, "run_times": {"this_property": ["HSE06 single point with band energies (24 atoms, 75 k-points, bands at 1 k-point): 75 s on 16 vCPUs (AMD EPYC).", "r²SCAN single point with independent-particle optics, 2 runs (24 atoms, 75 k-points): 32 s (1 k-point for the optics, 51 empty bands) and 9.8 min (89 empty bands) on 4 vCPUs (AMD EPYC).", "Together these used 61 vCPU-minutes."]}}